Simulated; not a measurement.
{"material": "amorphous SiO₂/largely crystalline HfO₂ with an oxide layer of 75% Ce and 25% Tc", "family": "dipole layers between amorphous silica and largely crystalline hafnia", "design": {"dopant": "Ce", "codopant": "Tc", "share": 25}, "added_cations_1e14_per_cm2": {"Ce": 5.44, "Tc": 1.81}, "method": "Learned potentials made this structure. NEP89 quenched the two films, and PET-MAD relaxed them, and then, with every mass set to 25 u, melted the middle of the stack at 5000 K, held it at 3200 K for 4.5 ps, cooled it to 1400 K in 9 ps and then to 100 K, and relaxed it. r²SCAN at 500 eV (PAW, Γ point, dipole correction) then relaxed it for up to 12 steps, towards 0.12 eV/Å. Atoms tagged 0 stayed where the potentials put them, and those tagged 2 moved as one body. The undoped stacks' and crystalline oxides' values were calculated beforehand in the DFT code, with the same PAW files. A threshold shift is the vacuum step of a blank, which is the same stack with a layer of HfO₂, less this stack's. In trials with Tc alone, no chain of bonds joined the silica to the hafnia in 8 of 11 cells. The shift of such a cell is that of two separate faces with the oxide between them, and not of a bonded gate stack.", "check_against_measurements": "This method missed its check: for six elements, differences between mean shifts were 0.32 V off, where 0.25 was allowed and predicting no change gives 0.44. That supports a large change's direction, and not its size. The other quantities are unchecked. No measured shift was compared for Ce. No measured shift was compared for Tc.", "limits": "There is no silicon channel, gate metal or fixed charge, and the layer was put at the interface by hand. The potentials have no explicit long-range electrostatics. PET-MAD's energies favour large dipoles more than r²SCAN's do, so it probably exaggerates differences between layers. The slab's free faces can set its gap. The melt's height is fixed by an assumed volume for each oxide, which the added thickness mostly repeats.", "note": "This is one small glass. Its step scatters from glass to glass by 0.6 to 1.2 V, depending on the layer, so only the mean of many is a prediction. A state's shares are as the DFT code divides it among the atoms, and another division would give other shares.", "zero_of_the_shifts": "The blank only adds HfO₂ to HfO₂, which should shift nothing, yet its vacuum step lies 0.26 ± 0.05 V from that of the stack with no layer, for an unknown cause. So the zero of these shifts is unsure by about that much, and those from the blank were mostly more negative than the measured ones.", "threshold_shift_of_all_cells_V": {"mean": -0.52, "standard_error": 0.061, "cells": 114, "mean_from_the_stack_with_no_layer": -0.253}, "r2SCAN": {"vacuum_step_hafnia_less_silica_eV": -1.381, "slab_gap_eV": 1.658, "highest_filled_state_shares": {"Si": 0.0, "O": 0.95, "Hf": 0.05, "Tc": 0.0, "Ce": 0.0}, "lowest_empty_state_shares": {"Si": 0.0, "O": 0.05, "Hf": 0.0, "Tc": 0.0, "Ce": 0.95}, "threshold_shift_V": -0.594, "largest_force_left_eV_per_angstrom": 0.236, "dopants": {"Ce": {"effective_coordination_number": 5.42, "oxygen_bond_angstrom": 2.238, "share_of_its_oxygens_on_Si": 0.36, "share_of_its_oxygens_on_Hf": 0.61}, "Tc": {"effective_coordination_number": 3.84, "oxygen_bond_angstrom": 1.722, "share_of_its_oxygens_on_Si": 0.0, "share_of_its_oxygens_on_Hf": 0.5}}, "Si_O_Si_bridges": 41, "oxygens_on_one_Si": 14, "O_O_bonds": 0}, "structure_from_the_learned_potentials": {"cell_angstrom": [10.5, 10.5, 30.0], "elements": "Si Si O O O Si O Si Si O O Si O O Si O O O O O O Si O O Si Si Si Si O O O Si O O O O Si O Si O O O O O Si O O O Si O O Si O Si O O Si O O O Si O Si O O O O O Si O Si O O O O Hf O Hf O Hf O O Hf O Hf Hf O O Hf O O O Hf O Hf O Hf O O O Hf O Hf O Hf Hf O Hf O O O O O O O O O O O O Hf O O O O Hf Hf O O Hf O O O Hf Hf Hf O Hf O O Hf O O O O Tc O O Ce O Tc O O O O O O Ce Ce O O O O O O O O Ce Ce Ce O", "tags": "011011000100011110110110101111011001110111111100100100111010000011000100212111112222122221121212211111221112212111212121221212121222212221112211111111111111111111111111111", "positions_angstrom": [[5.265, 9.789, 6.164], [7.555, 5.764, 9.199], [7.867, 3.221, 15.307], [4.364, 3.748, 6.569], [8.614, 5.245, 10.344], [4.995, 5.969, 13.529], [2.082, 4.79, 7.219], [4.171, 7.804, 8.177], [0.012, 1.104, 6.891], [1.156, 9.308, 11.064], [4.382, 6.175, 7.896], [0.307, 8.926, 5.899], [2.952, 1.602, 7.374], [0.318, 9.131, 14.888], [7.98, 2.023, 11.513], [0.139, 6.941, 18.911], [4.998, 6.714, 12.082], [5.263, 8.869, 7.541], [0.14, 3.603, 11.339], [8.326, 9.444, 13.151], [6.665, 4.502, 8.689], [5.522, 7.613, 10.829], [1.796, 2.928, 9.112], [0.81, 10.486, 6.002], [1.026, 2.586, 15.172], [8.231, 9.89, 6.136], [4.208, 0.119, 13.356], [6.892, 9.888, 12.548], [3.005, 3.887, 12.066], [0.414, 2.356, 13.656], [0.596, 0.721, 8.389], [8.891, 2.442, 16.272], [10.363, 5.008, 14.086], [3.448, 6.298, 5.528], [4.139, 8.991, 5.238], [7.969, 3.33, 12.455], [2.276, 10.44, 11.111], [3.565, 10.03, 11.978], [2.056, 1.378, 8.707], [3.564, 6.303, 14.248], [9.28, 8.206, 9.731], [5.688, 10.027, 13.623], [6.557, 6.76, 9.954], [1.418, 1.26, 15.975], [10.178, 4.801, 10.283], [1.591, 1.316, 11.641], [1.498, 8.148, 5.108], [10.365, 4.466, 8.696], [0.278, 2.119, 12.062], [6.758, 9.815, 5.477], [2.825, 8.132, 7.319], [6.208, 3.18, 9.575], [8.307, 6.558, 7.988], [2.994, 7.885, 5.711], [4.29, 7.976, 9.795], [2.861, 0.384, 9.662], [4.453, 3.226, 12.349], [8.932, 0.849, 6.528], [3.314, 9.825, 14.482], [9.318, 9.075, 5.21], [3.603, 5.219, 6.789], [0.397, 2.699, 6.78], [4.455, 2.186, 7.175], [5.073, 0.924, 6.338], [5.329, 3.294, 10.959], [0.528, 6.011, 10.938], [5.297, 2.321, 8.574], [10.45, 8.149, 7.318], [1.056, 3.74, 7.889], [6.353, 8.87, 11.392], [9.045, 8.014, 8.147], [8.076, 9.159, 7.569], [1.933, 5.864, 24.832], [2.224, 9.381, 16.798], [8.928, 5.864, 24.829], [8.862, 8.276, 14.823], [6.952, 0.858, 11.892], [8.993, 8.572, 18.997], [1.798, 4.65, 17.715], [7.326, 0.479, 20.679], [8.922, 3.054, 24.888], [1.927, 0.613, 24.838], [0.179, 1.905, 24.466], [0.183, 0.652, 22.883], [8.563, 3.377, 19.58], [8.935, 9.743, 23.369], [8.933, 0.615, 24.84], [0.179, 3.378, 23.08], [3.68, 7.154, 24.464], [1.344, 7.406, 13.086], [4.416, 0.915, 16.337], [5.43, 8.303, 24.892], [0.043, 5.846, 20.688], [5.426, 0.613, 24.825], [2.107, 8.166, 14.705], [7.188, 0.646, 22.882], [1.931, 4.491, 23.361], [10.338, 4.354, 19.193], [5.617, 4.709, 21.25], [7.164, 8.654, 15.632], [0.203, 10.252, 16.703], [2.226, 3.666, 14.951], [8.926, 4.489, 23.363], [7.166, 5.9, 22.882], [2.152, 3.564, 19.439], [3.614, 0.648, 20.775], [3.818, 2.583, 20.502], [5.423, 4.493, 23.365], [1.933, 3.056, 24.889], [1.67, 6.668, 16.013], [1.93, 8.306, 24.89], [9.201, 0.868, 16.028], [4.915, 7.575, 20.864], [8.941, 7.275, 20.692], [7.185, 8.624, 23.08], [1.617, 4.516, 21.121], [5.426, 5.861, 24.843], [7.535, 9.911, 19.085], [3.668, 0.644, 22.877], [1.967, 10.054, 21.225], [5.431, 9.735, 23.361], [5.423, 3.054, 24.889], [9.562, 8.511, 16.963], [3.681, 8.62, 23.072], [7.601, 2.451, 9.986], [3.675, 1.904, 24.458], [5.331, 3.652, 19.57], [3.677, 3.368, 23.064], [7.438, 7.297, 18.456], [7.18, 7.153, 24.466], [0.183, 8.624, 23.07], [0.185, 5.901, 22.877], [7.173, 3.374, 23.07], [0.191, 0.491, 20.653], [0.183, 7.157, 24.46], [1.932, 9.742, 23.363], [3.685, 5.897, 22.88], [6.694, 7.048, 16.608], [3.659, 5.343, 19.705], [3.961, 3.403, 18.086], [7.176, 1.907, 24.46], [8.935, 8.304, 24.892], [5.028, 5.982, 17.046], [3.833, 0.02, 18.788], [9.105, 1.79, 20.655], [3.412, 6.981, 20.258], [6.246, 6.275, 14.503], [5.178, 4.322, 13.366], [7.048, 6.317, 20.653], [4.964, 8.769, 16.929], [3.859, 10.043, 17.104], [10.33, 3.282, 16.092], [3.15, 7.835, 18.84], [1.914, 7.164, 21.099], [8.885, 6.958, 13.241], [6.647, 2.219, 19.914], [9.034, 9.816, 21.21], [0.038, 5.814, 17.122], [3.493, 4.865, 16.397], [7.044, 4.699, 19.086], [9.461, 1.329, 11.59], [4.306, 1.761, 13.104], [5.406, 10.317, 21.183], [1.478, 1.758, 19.76], [8.846, 4.733, 21.224], [10.46, 10.12, 18.802], [8.504, 6.292, 15.896], [10.101, 8.031, 11.643], [8.148, 4.853, 13.947], [1.547, 5.113, 13.005], [8.504, 2.608, 17.806]]}, "structure_after_r2SCAN": {"cell_angstrom": [10.5, 10.5, 30.0], "elements": "Si Si O O O Si O Si Si O O Si O O Si O O O O O O Si O O Si Si Si Si O O O Si O O O O Si O Si O O O O O Si O O O Si O O Si O Si O O Si O O O Si O Si O O O O O Si O Si O O O O Hf O Hf O Hf O O Hf O Hf Hf O O Hf O O O Hf O Hf O Hf O O O Hf O Hf O Hf Hf O Hf O O O O O O O O O O O O Hf O O O O Hf Hf O O Hf O O O Hf Hf Hf O Hf O O Hf O O O O Tc O O Ce O Tc O O O O O O Ce Ce O O O O O O O O Ce Ce Ce O", "tags": "011011000100011110110110101111011001110111111100100100111010000011000100212111112222122221121212211111221112212111212121221212121222212221112211111111111111111111111111111", "positions_angstrom": [[5.265, 9.789, 6.164], [7.527, 5.786, 9.197], [7.254, 3.536, 15.425], [4.364, 3.748, 6.569], [8.596, 5.306, 10.352], [4.946, 5.981, 13.516], [2.082, 4.79, 7.219], [4.171, 7.804, 8.177], [0.012, 1.104, 6.891], [0.931, 9.46, 11.036], [4.382, 6.175, 7.896], [0.307, 8.926, 5.899], [2.952, 1.602, 7.374], [-0.092, 9.539, 14.818], [7.91, 2.102, 11.537], [-0.185, 7.721, 19.043], [4.996, 6.814, 12.118], [5.263, 8.869, 7.541], [0.112, 3.685, 11.284], [8.041, 9.693, 13.197], [6.665, 4.502, 8.689], [5.486, 7.658, 10.82], [1.805, 2.929, 9.105], [0.81, 10.486, 6.002], [0.656, 2.986, 15.122], [8.231, 9.89, 6.136], [4.003, 0.352, 13.365], [6.643, 10.055, 12.496], [2.977, 4.058, 11.97], [0.317, 2.436, 13.627], [0.596, 0.721, 8.389], [8.442, 2.782, 16.206], [10.216, 5.212, 13.588], [3.448, 6.298, 5.528], [4.139, 8.991, 5.238], [7.933, 3.365, 12.53], [2.106, 10.521, 11.127], [3.269, 10.062, 12.145], [2.056, 1.378, 8.707], [3.475, 6.219, 14.157], [9.221, 8.222, 9.732], [5.438, 10.156, 13.575], [6.539, 6.795, 9.97], [0.997, 1.8, 16.167], [10.165, 4.881, 10.255], [1.508, 1.439, 11.622], [1.498, 8.148, 5.108], [10.365, 4.466, 8.696], [0.189, 2.235, 12.034], [6.758, 9.815, 5.477], [2.825, 8.132, 7.319], [6.204, 3.196, 9.549], [8.307, 6.558, 7.988], [2.994, 7.885, 5.711], [4.244, 7.978, 9.796], [2.825, 0.403, 9.722], [4.405, 3.368, 12.239], [8.932, 0.849, 6.528], [3.069, 10.374, 14.636], [9.318, 9.075, 5.21], [3.603, 5.219, 6.789], [0.397, 2.699, 6.78], [4.455, 2.186, 7.175], [5.073, 0.924, 6.338], [5.293, 3.378, 10.881], [0.506, 6.134, 10.856], [5.297, 2.321, 8.574], [10.45, 8.149, 7.318], [1.056, 3.74, 7.889], [6.238, 8.985, 11.342], [9.045, 8.014, 8.147], [8.076, 9.159, 7.569], [1.369, 6.44, 24.726], [1.766, 9.878, 16.701], [8.364, 6.44, 24.722], [8.487, 8.583, 14.816], [6.768, 1.01, 11.839], [8.506, 9.141, 19.028], [1.248, 5.121, 17.658], [6.773, 1.03, 20.567], [8.357, 3.63, 24.782], [1.363, 1.189, 24.732], [-0.385, 2.481, 24.36], [-0.381, 1.228, 22.776], [8.065, 3.937, 19.449], [8.371, 10.318, 23.262], [8.369, 1.191, 24.734], [-0.386, 3.954, 22.974], [3.116, 7.729, 24.358], [1.238, 7.712, 13.123], [3.855, 1.873, 16.119], [4.866, 8.879, 24.785], [-0.486, 6.481, 20.65], [4.862, 1.189, 24.718], [1.69, 8.739, 14.734], [6.624, 1.222, 22.776], [1.367, 5.067, 23.255], [9.619, 5.222, 19.027], [5.101, 5.235, 21.12], [6.743, 8.714, 15.684], [-0.211, 10.694, 16.721], [1.837, 4.084, 14.958], [8.362, 5.065, 23.256], [6.602, 6.476, 22.776], [1.716, 4.134, 19.385], [3.065, 1.191, 20.627], [3.301, 3.136, 20.415], [4.859, 5.069, 23.259], [1.369, 3.631, 24.783], [1.46, 7.19, 15.958], [1.366, 8.882, 24.784], [8.772, 1.219, 15.938], [4.514, 8.045, 20.957], [8.406, 7.868, 20.715], [6.621, 9.2, 22.973], [1.043, 5.1, 20.999], [4.862, 6.437, 24.737], [6.957, 10.366, 19.032], [3.104, 1.22, 22.771], [1.403, 10.661, 21.112], [4.867, 10.311, 23.255], [4.859, 3.63, 24.783], [9.209, 8.915, 16.958], [3.117, 9.196, 22.965], [7.606, 2.519, 9.995], [3.111, 2.48, 24.352], [4.853, 4.169, 19.463], [3.113, 3.944, 22.958], [7.18, 7.681, 18.41], [6.616, 7.729, 24.36], [-0.381, 9.2, 22.963], [-0.379, 6.477, 22.771], [6.609, 3.95, 22.964], [-0.369, 1.122, 20.582], [-0.381, 7.733, 24.354], [1.368, 10.317, 23.257], [3.12, 6.473, 22.774], [6.467, 7.077, 16.611], [3.112, 6.006, 19.617], [3.484, 4.001, 18.014], [6.612, 2.483, 24.354], [8.371, 8.879, 24.786], [4.585, 6.599, 17.035], [3.086, 0.921, 18.536], [8.513, 2.381, 20.622], [2.96, 7.606, 20.304], [6.119, 6.282, 14.581], [5.214, 4.389, 13.238], [6.554, 6.842, 20.544], [4.582, 9.904, 16.897], [3.299, 10.954, 16.832], [9.754, 3.692, 15.665], [2.811, 8.624, 18.981], [1.453, 7.752, 21.129], [8.657, 7.228, 13.332], [6.155, 2.727, 19.687], [8.497, 10.39, 21.089], [-0.324, 6.578, 17.261], [3.033, 5.417, 16.354], [6.522, 5.197, 18.871], [9.378, 1.393, 11.617], [4.183, 1.926, 12.993], [4.833, 10.875, 21.037], [0.825, 2.444, 19.693], [8.292, 5.286, 21.13], [9.922, 10.705, 18.74], [8.385, 6.532, 15.918], [9.962, 8.092, 11.673], [8.105, 4.954, 13.978], [1.587, 5.399, 12.871], [8.379, 3.001, 17.791]]}, "run_times": ["melt and quench of 2 cells with the learned potential PET-MAD, 64 runs (171 atoms): 2,659 to 7,281 s each on 4 vCPUs (AMD EPYC, Intel Xeon).", "r²SCAN relaxation, 127 runs (171 atoms): 703 to 15,956 s each on 16 vCPUs (AMD EPYC, Intel Xeon).", "HSE06 single point, 4 runs (171 atoms): 905 to 3,491 s each on 16 vCPUs (AMD EPYC, Intel Xeon).", "r²SCAN relaxation, with no result as it passed its time limit: 21,604 s on 16 vCPUs (AMD EPYC)."]}